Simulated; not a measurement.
{"formula": "MgCr2F12", "space_group": "P-1", "property": "phonon spectrum", "method": {"name": "harmonic phonons by finite displacements in r²SCAN+U+rVV10", "program": "The DFT code for the forces and phonopy 4.13 for the interpolation, with our own scripts for the force constants and sums", "known_error": "In our tests of r²SCAN on magnetic insulators, mostly with a U, the highest optical frequency at Γ, without any longitudinal shift, was typically 1% from the measured one and at worst 35% (17 crystals), and the entropy, which lacks the spins' part, up to 22% too low (4)."}, "notes": ["The force constants are from frozen waves at 8 distinct wavevectors, on a superlattice that is at least 9 Å across.", "The LO–TO splitting is from Born charges and ε∞ found by perturbation theory with PBEsol+U, on the crystal as relaxed in PBEsol+U, with a U of 2.8 eV on Cr, so the longitudinal modes and the highest frequency are less sure than the rest.", "The optical frequencies at Γ are without the shift of the longitudinal modes.", "The sums over the modes are given whether or not the crystal survives to each temperature, and leave out anharmonicity, thermal expansion and the spins' part.", "An instability between the calculated wavevectors could be missed, as could a weak one to a uniform strain.", "The Debye temperature is that of a Debye spectrum with the same mean frequency, and can lie far from the usual one, which rests on the sound waves.", "The dispersion's lines are in the reciprocal axes of the conventional cell, and run from Γ up to the wave that doubles the primitive cell. A point with * is interpolated, which is least sure for the lowest branches, and can make a real mode imaginary. At ζ = 0 the longitudinal modes have their shift for that direction. On a superlattice under 10 Å across, a low mode with * can be off by half or more, as one was in our test of HfVGe. Here the interpolation may well make the lowest modes too soft.", "Wavevectors q are in the reciprocal axes of the conventional cell.", "The remaining notes are on the crystal's structure and ground state.", "In our tests on five chlorides and bromides, the gap in r²SCAN with a U was up to 1.5 eV too narrow. We have tested no fluoride, whose gap may be several eV too narrow.", "r²SCAN+U+rVV10 can choose the wrong magnetic order, or give one to a crystal that really has none."], "caution": "Some of these results are doubtful; see the notes after them.", "values": {"has_imaginary_modes": false, "highest_frequency_cm-1": 801, "optical_frequencies_at_gamma_cm-1": [85, 94, 95, 103, 106, 111, 126, 130, 170, 176, 185, 204, 208, 209, 232, 258, 284, 304, 310, 316, 326, 331, 336, 340, 340, 356, 376, 384, 404, 414, 443, 480, 495, 521, 604, 652, 703, 709, 717, 720, 734, 778], "highest_longitudinal_frequency_at_gamma_cm-1": 801, "frequencies_at_zone_boundary_cm-1": {"q = (0, 0, 1/2)": [33, 41, 57, 73, 78, 88, 105, 108, 117, 120, 128, 163, 180, 193, 197, 205, 208, 232, 265, 290, 309, 312, 318, 321, 334, 337, 339, 341, 355, 376, 391, 407, 419, 447, 478, 495, 525, 651, 660, 705, 709, 721, 723, 778, 781], "q = (1/2, 0, 0)": [59, 67, 80, 87, 95, 98, 104, 115, 124, 138, 140, 148, 178, 191, 194, 197, 222, 230, 248, 275, 297, 308, 316, 323, 325, 336, 338, 345, 353, 374, 390, 411, 434, 435, 471, 523, 548, 617, 625, 711, 719, 738, 739, 766, 768], "q = (0, 1/2, 1/2)": [61, 76, 83, 85, 95, 109, 112, 115, 125, 131, 146, 148, 183, 187, 190, 214, 220, 229, 257, 281, 290, 310, 319, 323, 330, 333, 340, 345, 355, 359, 390, 406, 440, 469, 472, 517, 544, 608, 617, 719, 719, 741, 742, 761, 778], "q = (1/2, 0, 1/2)": [64, 72, 76, 87, 92, 98, 107, 112, 120, 137, 144, 151, 178, 187, 191, 200, 222, 230, 247, 284, 296, 306, 310, 324, 325, 332, 340, 346, 354, 375, 393, 412, 433, 436, 474, 523, 550, 616, 623, 709, 721, 722, 743, 758, 779], "q = (1/2, 1/2, 1/2)": [67, 72, 76, 89, 97, 110, 111, 114, 122, 127, 132, 163, 186, 190, 195, 214, 218, 231, 264, 282, 295, 308, 317, 318, 329, 335, 342, 343, 354, 361, 392, 412, 436, 476, 481, 518, 559, 595, 632, 703, 721, 732, 735, 765, 788], "q = (1/2, 1/2, 0)": [67, 72, 78, 90, 92, 107, 110, 114, 121, 130, 143, 160, 185, 190, 193, 216, 220, 230, 257, 282, 296, 310, 318, 322, 329, 332, 338, 342, 354, 361, 393, 412, 435, 477, 480, 518, 560, 614, 616, 708, 717, 742, 742, 758, 779], "q = (0, 1/2, 0)": [70, 72, 81, 83, 94, 106, 106, 119, 125, 135, 135, 152, 183, 185, 194, 216, 219, 234, 256, 284, 290, 305, 318, 327, 328, 333, 341, 342, 354, 356, 393, 406, 441, 462, 476, 518, 550, 602, 620, 712, 717, 728, 741, 762, 794]}, "dispersion_cm-1": {"(ζ, 0, 0)": {"ζ = 0": [0, 0, 0, 85, 93, 95, 103, 106, 111, 126, 130, 170, 176, 188, 204, 209, 209, 232, 269, 294, 304, 310, 316, 326, 333, 336, 340, 347, 356, 376, 385, 406, 421, 443, 481, 495, 563, 606, 652, 703, 716, 720, 733, 778, 789], "ζ = 1/4*": [38, 44, 72, 81, 94, 101, 104, 108, 115, 128, 139, 160, 176, 190, 201, 206, 213, 221, 270, 279, 295, 309, 322, 326, 328, 333, 338, 350, 352, 371, 388, 412, 427, 438, 476, 509, 556, 608, 645, 708, 718, 732, 734, 764, 783], "ζ = 1/2": [59, 67, 80, 87, 95, 98, 104, 115, 124, 138, 140, 148, 178, 191, 194, 197, 222, 230, 248, 275, 297, 308, 316, 323, 325, 336, 338, 345, 353, 374, 390, 411, 434, 435, 471, 523, 548, 617, 625, 711, 719, 738, 739, 766, 768]}, "(0, ζ, 0)": {"ζ = 0": [0, 0, 0, 85, 93, 95, 103, 107, 111, 126, 130, 170, 176, 187, 204, 209, 212, 232, 258, 301, 305, 316, 325, 326, 334, 336, 340, 343, 356, 376, 387, 407, 414, 443, 495, 498, 535, 610, 652, 703, 714, 720, 732, 778, 796], "ζ = 1/4*": [44, 50, 78, 80, 93, 103, 103, 113, 116, 122, 141, 159, 177, 193, 198, 206, 220, 227, 262, 286, 302, 317, 321, 325, 331, 332, 341, 343, 355, 361, 392, 409, 425, 452, 482, 515, 537, 605, 641, 708, 716, 730, 733, 766, 795], "ζ = 1/2": [70, 72, 81, 83, 94, 106, 106, 119, 125, 135, 135, 152, 183, 185, 194, 216, 219, 234, 256, 284, 290, 305, 318, 327, 328, 333, 341, 342, 354, 356, 393, 406, 441, 462, 476, 518, 550, 602, 620, 712, 717, 728, 741, 762, 794]}, "(0, 0, ζ)": {"ζ = 0": [0, 0, 0, 85, 93, 95, 103, 106, 112, 126, 130, 170, 179, 185, 204, 209, 209, 232, 258, 284, 309, 315, 316, 326, 333, 336, 340, 341, 356, 376, 390, 407, 420, 443, 481, 495, 524, 652, 656, 703, 711, 720, 723, 778, 779], "ζ = 1/4*": [22, 27, 36, 81, 85, 93, 105, 107, 114, 123, 129, 167, 181, 187, 203, 206, 209, 232, 262, 287, 309, 314, 317, 323, 333, 336, 339, 341, 356, 376, 391, 407, 420, 445, 480, 495, 524, 651, 658, 704, 710, 720, 723, 777, 780], "ζ = 1/2": [33, 41, 57, 73, 78, 88, 105, 108, 117, 120, 128, 163, 180, 193, 197, 205, 208, 232, 265, 290, 309, 312, 318, 321, 334, 337, 339, 341, 355, 376, 391, 407, 419, 447, 478, 495, 525, 651, 660, 705, 709, 721, 723, 778, 781]}}, "density_of_states": {"bin_width_cm-1": 50, "percent_of_modes": [1, 10, 13, 8, 8, 6, 16, 7, 5, 4, 3, 1, 4, 0, 9, 4, 0]}, "mean_frequency_cm-1": 338, "mean_frequency_by_element_cm-1": {"Mg": 327, "Cr": 400, "F": 329}, "debye_temperature_of_the_mean_frequency_K": 649, "widest_gap_cm-1": 37, "branch_groups": [{"branches": 18, "range_cm-1": [0, 234], "kinetic_energy_percent": {"F": 85, "Cr": 11}}, {"branches": 12, "range_cm-1": [247, 376], "kinetic_energy_percent": {"F": 81, "Cr": 11}}, {"branches": 7, "range_cm-1": [384, 564], "kinetic_energy_percent": {"F": 73, "Mg": 21}}, {"branches": 2, "range_cm-1": [595, 665], "kinetic_energy_percent": {"F": 84, "Cr": 15}}, {"branches": 6, "range_cm-1": [702, 801], "kinetic_energy_percent": {"F": 69, "Cr": 31}}], "zero_point_energy_meV_per_atom": 62.9, "vibrational_free_energy_meV_per_atom": {"50 K": 63, "100 K": 61, "200 K": 49, "298 K": 31, "600 K": -64, "1000 K": -244}, "vibrational_entropy_J_per_K_mol_atoms": {"50 K": 2.0, "100 K": 6.3, "200 K": 14.8, "298 K": 21.9, "600 K": 37.0, "1000 K": 49.2}, "isochoric_heat_capacity_J_per_K_mol_atoms": {"50 K": 3.9, "100 K": 8.9, "200 K": 15.9, "298 K": 19.5, "600 K": 23.2, "1000 K": 24.3}, "isochoric_specific_heat_at_298_K_J_per_g_K": 0.819, "mean_on_site_force_constant_N_per_m": {"Mg": 174, "Cr": 711, "F": 170}, "rms_displacement_along_one_axis_at_298_K_Å": null, "rms_displacement_along_one_axis_at_0_K_Å": null, "rms_displacement_by_axis_at_298_K_Å": null}, "structure": {"cell": {"a": 4.826, "b": 5.137, "c": 8.363, "alpha": 74.29, "beta": 89.72, "gamma": 63.17}, "sites": [["Mg", "1a", 0, 0, 0], ["Cr", "2i", 0.2661, 0.5094, 0.7357], ["F", "2i", 0.0092, 0.7369, 0.8632], ["F", "2i", 0.0072, 0.2719, 0.4403], ["F", "2i", 0.072, 0.2725, 0.8034], ["F", "2i", 0.4337, 0.7437, 0.7068], ["F", "2i", 0.4533, 0.7403, 0.0701], ["F", "2i", 0.5025, 0.2625, 0.6337]], "relaxed_in": "r²SCAN+U+rVV10 (U = 1 eV on Cr)", "starting_structure": "a calculated one from the Materials Project"}, "ground_state": {"method": "r²SCAN+U+rVV10", "program": "dft", "energy_above_hull_meV_per_atom": 0, "magnetic_order": "ferromagnetic", "kind_of_order_is_decided_in_this_method": false}, "notes_on_the_results": {"notes": ["No mode is imaginary at the wavevectors that were calculated. Between them the interpolation dips to 6i cm⁻¹ in a few modes, which is probably its own error.", "The zone's boundary is listed only where a wave doubles the cell. The softest mode there has 64% of its kinetic energy on F and 29% on Cr.", "The displacements are unsettled and may be far off, and the sums at 50 to 200 K are less sure than the rest, since they rest on the longest waves, which the interpolation makes too soft.", "The forces are those of its calculated ferromagnetic order at 0 K.", "The remaining notes are on the crystal's structure and ground state.", "The magnetic order is undecided, since the lowest states are too close to rank with confidence.", "The gap depends on the order: in r²SCAN+U+rVV10 and on the same k-points, another state, with opposed spins and no net moment, has a gap that is 0.06 eV wider."]}, "run_times": {"this_property": ["r²SCAN+U+rVV10 single point, 217 runs (spin-polarised): from 43 s (15 atoms, 384 k-points) to 3.2 min (30 atoms, 192 k-points) on 16 vCPUs, summing to 7.8 h.", "PBEsol+U single point, 4 runs (15 atoms, spin-polarised): from 4 s (24 k-points, light settings) to 15 s (60 k-points) on 4 vCPUs (AMD EPYC), summing to 32 s.", "PBEsol+U single point (15 atoms, 192 k-points, spin-polarised): 21 s on 16 vCPUs (AMD EPYC).", "PBEsol+U search for the lowest filling of the orbitals, 2 runs (15 atoms, 18 k-points, spin-polarised, light settings): 9 s to 1.9 min each on 4 vCPUs (AMD EPYC).", "PBEsol+U relaxation, 3 runs (15 atoms, spin-polarised): from 14 s (108 k-points, 2 steps) to 42 s (108 k-points, 12 steps) on 16 vCPUs (AMD EPYC), summing to 81 s.", "PBEsol+U single point with band energies, 2 runs (15 atoms, 196 k-points, spin-polarised): 20 s (bands at 44 k-points) and 27 s (bands at 326 k-points) on 16 vCPUs (AMD EPYC).", "PBEsol+U DFPT permittivity and Born charges with their ground state (15 atoms, 108 k-points, further k-points of its own for the field's response, spin-polarised): 2.6 min on 16 vCPUs (AMD EPYC).", "phonopy, phonon spectrum and thermal properties from given force constants (15 atoms): 7 s on 4 vCPUs (AMD EPYC).", "phonopy, phonon density of states from given force constants (15 atoms): 4 s on 4 vCPUs (AMD EPYC).", "phonopy, phonon dispersion from given force constants (15 atoms): 2 s on 4 vCPUs (AMD EPYC).", "Together these used 126 vCPU-hours."]}}